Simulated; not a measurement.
{"formula": "V2(HPO4)3(PO4)", "space_group": "P1", "property": "orbital make-up of the electronic states", "method": {"name": "r²SCAN+U (U = 1 eV on V), with Löwdin's projections of the states", "program": "our DFT code", "known_error": "In our tests on eleven compounds of Cr to Ni, VASP's U, which acts on other orbitals than our DFT code's, gave the d states 1 to 9 points more of the valence edge, in one made the lowest empty state another band's, and moved the d states' centre up by up to 0.4 eV and the anion's p down by up to 0.6 in the five where those were compared, while another choice of orbitals often changes a share by 10 to 60% of itself."}, "notes": ["Our DFT code projects the states on free atoms' orbitals, made orthogonal by Löwdin's method, and our own script averages over energy, so counts and shares are approximate.", "A shell's centre is the mean energy of the middle 80% of its filled states, over all its element's atoms, and its marks are the means around their 10% and 90% points. Its count includes its share of the bonds, so a formally empty shell has one too.", "Energies are from the valence-band top, and states are counted down to −12 eV. A shell may have gaps between its marks, so its centre is a mean and needn't be a level. Weight in a distant band can pull a mark far out, and the centre too.", "The U lowers the filled states of the shell that it acts on and raises the empty ones, so these figures depend on its size.", "The shares of the highest filled and the lowest empty state are means over any states that are degenerate with them. Those within 0.3 eV can differ, since a flatter band nearby can outweigh that state.", "The rest of the states lies in shells that aren't named, such as most elements' outer s, or in no orbital, as between the atoms. Most metals' empty p shells aren't projected on, so their neighbours' counts and shares take in part of that weight.", "The remaining notes are on the crystal's structure and ground state.", "r²SCAN+U can choose the wrong magnetic order, or give one to a crystal that really has none.", "A U can give moments to a compound with one d electron that really has none, as it does the metal SrVO₃, and VO₂, whose ions really pair."], "caution": "Some of these results are doubtful; see the notes after them.", "values": {"filled_shells": {"V 3d": {"electrons_per_atom": 2.9, "centre_eV": -4.32, "lower_mark_eV": -8.1, "upper_mark_eV": -0.7}, "H 1s": {"electrons_per_atom": 0.4, "centre_eV": -8.58, "lower_mark_eV": -10.1, "upper_mark_eV": -4.9}, "P 3p": {"electrons_per_atom": 1.0, "centre_eV": -6.0, "lower_mark_eV": -8.1, "upper_mark_eV": -2.8}, "O 2p": {"electrons_per_atom": 5.0, "centre_eV": -3.72, "lower_mark_eV": -7.8, "upper_mark_eV": -1.2}}, "shares_within_0.3_eV_of_the_valence_band_top_percent": {"V 3d": 60, "O 2p": 37, "P 3p": 1, "the rest": 3}, "shares_within_0.3_eV_of_the_conduction_band_bottom_percent": {"V 3d": 72, "O 2p": 23, "P 3p": 2, "the rest": 3}, "shares_of_the_highest_filled_state_percent": {"V 3d": 55, "O 2p": 42, "the rest": 3}, "shares_of_the_lowest_empty_state_percent": {"V 3d": 78, "O 2p": 15, "P 3p": 4, "the rest": 3}, "other_spins_edge_below_the_valence_band_top_eV": 0.72, "other_spins_edge_above_the_conduction_band_bottom_eV": 0.08, "top_and_bottom_have_opposite_spins": false}, "structure": {"cell": {"a": 4.857, "b": 7.073, "c": 7.942, "alpha": 89.91, "beta": 90.37, "gamma": 104.14}, "sites": [["V", "1a", 0, 0, 0], ["V", "1a", 0.4976, 0.5041, 0.4959], ["H", "1a", 0.3366, 0.0726, 0.5961], ["H", "1a", 0.6533, 0.9361, 0.3956], ["H", "1a", 0.9566, 0.489, 0.9826], ["P", "1a", 0.1137, 0.7654, 0.655], ["P", "1a", 0.3813, 0.7297, 0.147], ["P", "1a", 0.6137, 0.2667, 0.8436], ["P", "1a", 0.8818, 0.2425, 0.3375], ["O", "1a", 0.0537, 0.8306, 0.8322], ["O", "1a", 0.1567, 0.3489, 0.4272], ["O", "1a", 0.1894, 0.8796, 0.1518], ["O", "1a", 0.2307, 0.5455, 0.0649], ["O", "1a", 0.2303, 0.9477, 0.5464], ["O", "1a", 0.3118, 0.6304, 0.665], ["O", "1a", 0.3453, 0.1694, 0.9437], ["O", "1a", 0.473, 0.7096, 0.3311], ["O", "1a", 0.5205, 0.2968, 0.6627], ["O", "1a", 0.6565, 0.8371, 0.0527], ["O", "1a", 0.6849, 0.3784, 0.3267], ["O", "1a", 0.7615, 0.0602, 0.4456], ["O", "1a", 0.7602, 0.4615, 0.9227], ["O", "1a", 0.8128, 0.1272, 0.8393], ["O", "1a", 0.8385, 0.6574, 0.5666], ["O", "1a", 0.9438, 0.1766, 0.1609]], "relaxed_in": "r²SCAN+U (U = 1 eV on V)", "starting_structure": "a calculated one from the Alexandria database"}, "ground_state": {"method": "r²SCAN+U", "program": "our DFT code", "energy_above_hull_meV_per_atom": 46, "magnetic_order": "ferromagnetic", "kind_of_order_is_decided_in_this_method": false}, "notes_on_the_results": {"notes": ["What a shell has below the lowest energy that is counted, as in the 2s bands of N, O and F, is left out, so its count can be short. That limit may run through a band here, so the marks and centres of H 1s may depend on it.", "The remaining notes are on the crystal's structure and ground state.", "The magnetic order is undecided, since the lowest states are too close to rank with confidence.", "The gap depends on the order: in r²SCAN+U and on the same k-points, another state, with opposed spins and no net moment, has a gap that is 0.07 eV wider.", "The electrons with a U may settle in several states, and this is the lowest that a search found in this cell."]}, "run_times": {"this_property": ["Our DFT code, r²SCAN+U single point with density of states (25 atoms, 120 k-points, 672-point k-mesh for the density of states, spin-polarised): 7.1 min on 16 vCPUs (Intel Xeon)."]}}